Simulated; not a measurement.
{"formula": "Cu2CdSi0.125Ge0.875S4", "space_group": "Pmn2_1", "property": "random alloy", "of": {"alloy": "Cu2CdSi1-xGexS4", "x": 0.875}, "method": {"name": "r²SCAN on a special quasirandom cell of 128 atoms, at 0 K and without the entropy of mixing; the gap is HSE06's without spin–orbit coupling, self-consistent on one k-point, plus what a dense mesh adds in the end members, and with degenerate band edges averaged", "program": "The DFT code, and icet 4.0 for the arrangement", "known_error": "In our tests on 80 compounds of Cu or Ag, HSE06 missed the measured gap by 0.35 eV on average, and was usually too narrow."}, "notes": ["In our tests two codes' mixing energies differed by up to 1.3 meV per atom, which here would be 0.10 eV in the interaction parameter.", "The cell holds only 2 Si atoms, so it is a rough stand-in for a random alloy, above all for the bowing.", "The distances are means over each shared site's 4 nearest atoms."], "structure": {"cell": {"a": 7.69, "b": 6.522, "c": 6.286}, "sites": [["Cu", "4b", 0.2494, 0.1723, 0], ["Cd", "2a", 0, 0.3431, 0.4982], [{"Si": 0.125, "Ge": 0.875}, "2a", 0, 0.6777, 0.9956], ["S", "2a", 0, 0.3465, 0.9031], ["S", "2a", 0, 0.7054, 0.3504], ["S", "4b", 0.2295, 0.8441, 0.8633]], "relaxed_in": "r²SCAN", "starting_structure": "one between the relaxed Cu2CdSiS4 and Cu2CdGeS4, both begun in the structure of Cu2CdSiS4, which is a calculated one from the Materials Project"}, "values": {"band_gap_eV": 1.75, "band_gap_with_spin_orbit_eV": 1.74, "gap_type": "direct", "valence_top_at": "Γ", "conduction_bottom_at": "Γ", "bowing_at_this_x_eV": 0.12, "end_members_gaps_in_this_structure_eV": {"Cu2CdSiS4": 2.34, "Cu2CdGeS4": 1.68}, "mixing_energy_meV_per_atom": 0.4, "interaction_parameter_eV_per_shared_site": 0.026, "formation_energy_eV_per_atom": -0.536, "density_g_per_cm3": 4.58, "volume_Å3_per_atom": 19.7, "volume_above_vegards_law_percent": 0.0, "mean_nearest_neighbour_distances_Å": {"Si–S": 2.15, "Ge–S": 2.25}}, "ground_state": {"method": "r²SCAN", "program": "dft", "energy_above_hull_meV_per_atom": 0}, "notes_on_the_results": {"notes": ["The structure is the supercell's average, in Cu2CdSiS4's symmetry, and the atoms lie up to 0.09 Å from its sites. A learned potential took the relaxation's first steps, and DFT finished it.", "The formation energy is relative to fcc Cu, hcp Cd, diamond Ge, diamond Si and orthorhombic S₈."]}, "run_times": {"this_property": ["r²SCAN single point, 2 runs (16 atoms): 42 s (36 k-points, spin-polarised) and 49 s (120 k-points) on 4 vCPUs (Intel Xeon).", "r²SCAN relaxation (16 atoms, 36 k-points, 5 steps): 17 s on 4 vCPUs (AMD EPYC).", "r²SCAN single point with band energies (16 atoms, 36 k-points, bands at 72 k-points): 19 s on 16 vCPUs (Intel Xeon).", "r²SCAN single point with band energies (16 atoms, 36 k-points, bands at 4 k-points): 21 s on 4 vCPUs (Intel Xeon).", "The learned potential PET-MAD, first guess at the structure, which DFT may not use (16 atoms): 10 s on 4 vCPUs (Intel Xeon).", "r²SCAN single point, 5 runs (16 atoms): from 25 s (36 k-points, spin-polarised) to 37 s (64 k-points) on 4 vCPUs (AMD EPYC), summing to 2.7 min.", "r²SCAN relaxation, 2 runs (4 steps): 13 s (16 atoms, 72 k-points) and 2.5 min (128 atoms, 2×2×2 k-mesh) on 16 vCPUs (AMD EPYC).", "r²SCAN single point with band energies, 2 runs: 21 s (16 atoms, 72 k-points, bands at 95 k-points) and 34 s (128 atoms, 1 k-point, bands at 2 k-points) on 16 vCPUs (AMD EPYC).", "r²SCAN single point with band energies, 3 runs (16 atoms): from 11 s (8 k-points, bands at 2 k-points) to 22 s (72 k-points, bands at 4 k-points) on 4 vCPUs (AMD EPYC), summing to 47 s.", "The learned potential PET-MAD, relaxations of the shaken end members, with the choice of their supercell (128 atoms): 59 s on 4 vCPUs (Intel Xeon).", "HSE06 single point with band energies, 4 runs (16 atoms, bands at 2 k-points): from 26 s to 44 s (both of those: 54 k-points) on 16 vCPUs (AMD EPYC), summing to 2.2 min.", "icet and the learned potential PET-MAD, search for a special quasirandom structure, and its relaxation to start DFT from (128 atoms): 44 s on 4 vCPUs (AMD EPYC).", "r²SCAN+SOC single point with band energies, 2 runs (16 atoms, 8 k-points, bands at 2 k-points): 33 to 34 s each on 4 vCPUs (AMD EPYC).", "HSE06 single point with unfolded bands (128 atoms, 1 k-point, bands at 2 k-points): 52 min on 32 vCPUs (AMD EPYC).", "Together these used 30 vCPU-hours.", "Its runs, timed or not, include those on its pure end members."]}}